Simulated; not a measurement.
{"formula": "VSe2", "space_group": "P-3m1", "property": "phonon-limited electrical resistivity", "method": {"name": "An attempt at harmonic phonons and their coupling to the electrons by linear response in r²SCAN, without spin–orbit coupling, and then at the Boltzmann equation, whose result our own script scales to the converged plasma energy", "program": "dft", "known_error": "In our tests it gave 0.35 to 1.6 times the measured resistivities of 37 compounds, and typically 0.85 times."}, "notes": ["The DFT code relaxed the crystal again in r²SCAN, where its volume is 1.9% larger and its cell's proportions change by 8%. Linear response gave its harmonic phonons and their coupling to the electrons, on a mesh that stands for a supercell 17 Å wide. The electrons' smearing of 0.4 eV, with which the phonons were calculated, can hide a weak charge-density wave. For the sums over the Fermi surface, the phonons and their coupling were interpolated onto a much denser mesh.", "The second relaxation and the linear response have no dispersion forces.", "The remaining notes are on the crystal's structure and ground state.", "Without a U, r²SCAN+rVV10 can turn an insulating sulfide or selenide with moments into a metal, as r²SCAN did GaV₄S₈ in our tests, though most such metals had no gap in HSE06 either.", "r²SCAN+rVV10 can give a metal moments that are too large, or that the real one lacks, and can choose the wrong order."], "caution": "Some of these results are doubtful; see the notes after them.", "structure": {"cell": {"a": 3.407, "c": 6.127}, "sites": [["V", "1a", 0, 0, 0], ["Se", "2d", "1/3", "2/3", 0.2498]], "relaxed_in": "r²SCAN+rVV10", "starting_structure": "a calculated one from the Materials Project"}, "values": {"resistivity_300K_microohm_cm": null}, "ground_state": {"method": "r²SCAN+rVV10", "program": "dft", "energy_above_hull_meV_per_atom": 11, "magnetic_order": "ferromagnetic", "kind_of_order_is_decided_in_this_method": false}, "notes_on_the_results": {"notes": ["No value is given. The ground state has moments, which a run in PBEsol didn't keep, and this calculation is of the crystal without them.", "Its electrons' mean free path would be only a few atomic spacings, where the Boltzmann equation fails. The run's numbers follow all the same. They may be far off.", "By the Boltzmann equation, phonons give a perfect crystal 298 μΩ cm at 300 K, as the inverse of its mean conductivity. It is 232 in the plane of a and b, and 687 along c.", "Carriers, in r²SCAN: a plasma energy of 3.24 eV, 0.94 states per eV per atom at the Fermi level, and a root mean square speed of 0.30 × 10⁶ m/s. The plasma energy is a root mean square over directions. It is 3.79 in the plane of a and b, and 1.62 along c. The density of states is averaged over much less than 0.1 eV, and a mean over that range differs from it.", "Scattering: λ = 1.73, and λ_tr = 3.10 with each collision counted by how much it turns the current. Half of λ_tr comes from phonons under 7.0 meV. The lifetime, by Drude's formula, is 1.57 fs.", "In μΩ cm, the resistivity is 1207 λ_tr over the square of the plasma energy in eV, times 0.98 for how fully 300 K excites the phonons, and times 0.85 for the rest: the current favours the states that scatter least, and the bands change within kT of the Fermi level. With only the temperature and the phonons' excitation changed, as in Ziman's formula, it rises by 0.344% per K at 300 K, and falls to 65 μΩ cm at 77 K, where that formula errs high. Half of the resistivity at 77 K comes from phonons under 6.5 meV.", "The mean free path, weighted by the current, is 0.580 nm. That is so short that a real crystal's resistivity would begin to saturate, below this value. A square wire 8 nm wide along a, the best of three directions at right angles, would have 242 μΩ cm, if its walls scatter every electron diffusely. Wires in other directions may differ: in our two tests on cubic metals, they gave up to 7% more in NiAl, and about twice as much in ReO₃.", "By Drude's formula, the resistivity is scaled from the plasma energy on the Fermi surface's mesh to the converged one. The mean free path isn't scaled, and its change with the mesh isn't given. With an eighth of the points on the mesh for the Fermi surface, the resistivity comes out 4% lower, and changes by up to 5% along single directions, and the wire's differs by 3%. That is usually mostly the coarser mesh's own error, and no error bar. The full mesh's density of states is within 3% of the converged one. There were 2 runs, in which the phonons' mesh, the k-points and the Fermi surface's mesh stood for supercells of the following widths. At 13, 40 and 80 Å, the softest phonons depended much on their interpolation, and λ was 1.72. The run at 17, 33 and 100 Å gave this result. At q = (0, 0, 0.5) and q = (0.5, 0, 0.5) in the reciprocal axes of the cell that is given, where a distortion would double the primitive cell, the phonons are merely interpolated, so an instability there could be missed.", "Its λ is over 1.3, and one so large is often overstated. In our test, three compounds with one got about two to four times the λ that measurements give. The resistivity rises with λ. The Fermi level lies on a narrow peak, where the density of states is 30% above its mean over about 0.2 eV either way. The smeared phonons don't feel that peak, and scattering would wash it out, so λ may be too high. Spin fluctuations are left out, and if they are strong here they would add to the resistivity.", "The remaining notes are on the crystal's structure and ground state.", "Another structure of this formula, one built by analogy with a form of TaSe₂, in space group R3m, lies 5 meV per atom below the crystal.", "The magnetic order is undecided, since the lowest states are too close to rank with confidence."]}, "run_times": {"this_property": ["r²SCAN single point (3 atoms, 196 k-points): 5 s on 4 vCPUs (AMD EPYC).", "r²SCAN relaxation (3 atoms, 726 k-points, 6 steps): 11 s on 4 vCPUs (AMD EPYC).", "r²SCAN relaxation (3 atoms, 4,400 k-points, 3 steps): 8 s on 16 vCPUs (AMD EPYC).", "r²SCAN DFPT electron–phonon coupling with its ground state, Boltzmann resistivity and Eliashberg equations, 2 runs (3 atoms): 45 min (600 k-points, 75-point q-mesh, 16,200-point fine k- and q-mesh) and 50 min (972 k-points, 36-point q-mesh, 7,776-point fine k- and q-mesh) on 60 vCPUs (Intel Xeon).", "Together these used 95 vCPU-hours."]}}